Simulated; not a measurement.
{"formula": "Zr2TiNi2", "space_group": "P4/mbm", "property": "relaxed structure and formation energy", "method": {"name": "r²SCAN", "program": "dft", "known_error": "On alloys and other crystals with few anions or none in our tests, it missed measured formation enthalpies by 0.05 eV per atom and volumes by 1.5% on average. Its competing phases and elements may have used any of our builds. Put on one zero, their energies agreed within 0.13 meV per atom in nine of ten, but about one magnetic run in fifty ended in another state."}, "notes": ["A learned potential took the relaxation's first steps, and DFT finished it. No distortion of lower symmetry was looked for, except any that an order of spins or orbitals brings, so the crystal may be unstable against one.", "The hull is built from a list of measured and predicted phases of these elements, in the same method. Most of those were relaxed by a learned potential and then loosely by DFT, which in a few left the potential's cell as it was.", "In our tests the cohesive energies of 22 transition metals missed by 0.4 eV per atom on average, and a compound carries its elements' errors in proportion.", "The states at the Fermi level are averaged over about 0.1 eV.", "The formation energy is relative to ω-Zr (lower in r²SCAN than its usual form), ω-Ti (lower in r²SCAN than its usual form) and ferromagnetic fcc Ni.", "Our list of phases has no other structure of this formula, so none was compared."], "caution": "Some of these results are doubtful; see the notes after them.", "structure": {"cell": {"a": 7.169, "c": 3.252}, "sites": [["Zr", "4g", 0.1719, 0.6719, 0], ["Ti", "2b", 0, 0, 0.5], ["Ni", "4h", 0.3746, 0.8746, 0.5]], "relaxed_in": "r²SCAN", "before_relaxation": {"source": "a calculated one from the Alexandria database", "space_group": "P4/mbm", "cell": {"a": 7.195, "c": 3.288}, "sites": [["Zr", "4g", 0.1731, 0.6731, 0], ["Ti", "2b", 0, 0, 0.5], ["Ni", "4h", 0.3754, 0.8754, 0.5]]}}, "values": {"formation_energy_eV_per_atom": -0.292, "energy_above_hull_meV_per_atom": 78, "cohesive_energy_eV_per_atom": 5.37, "band_gap_eV": 0.0, "states_at_fermi_level_per_eV_per_atom": 1.02, "unenhanced_sommerfeld_coefficient_mJ_per_K2_per_mol_of_atoms": 2.41, "density_g_per_cm3": 6.91, "volume_Å3_per_atom": 16.71, "magnetic_order": "antiferromagnetic", "kind_of_order_is_decided_in_this_method": false, "net_moment_μB_per_formula_unit": 0.0, "dimensions_of_bonding": 3, "is_polar": false, "nearest_neighbours_Å": {"Ni–Ni": 2.54, "Zr–Ni": 2.62, "Ti–Ni": 2.83}, "neighbours": {"Zr": "6 Ni (2 at 2.62 and 4 at 2.70 Å), 4 Ti at 3.11 Å and 2 Zr at 3.25 Å", "Ti": "4 Ni at 2.83 Å, 8 Zr at 3.11 Å and 2 Ti at 3.25 Å", "Ni": "1 Ni at 2.54 Å, 6 Zr (2 at 2.62 and 4 at 2.70 Å) and 2 Ti at 2.83 Å"}, "lowest_mixture_of_other_formulas": [{"formula": "ZrTiNi", "space_group": "Pnma", "share_of_atoms": 0.6, "formation_energy_eV_per_atom": -0.313, "structure_is_by_analogy": true}, {"formula": "ZrNi", "space_group": "Cmcm", "share_of_atoms": 0.4, "formation_energy_eV_per_atom": -0.456, "structure_is_from": "the Materials Project"}], "energy_above_that_mixture_meV_per_atom": 78}, "notes_on_the_results": {"notes": ["The magnetic order is undecided, since the lowest states are too close to rank with confidence. DFT often gives a metal weak moments that the real one lacks, so this one's may not be real."]}, "run_times": {"relaxation_and_ground_state": ["The learned potential PET-OMat, first guess at the structure, which DFT may not use (10 atoms): 11 s on 4 vCPUs (AMD EPYC).", "r²SCAN single point, 13 runs: from 6 s (10 atoms, 300 k-points, light settings) to 3.5 min (20 atoms, 96 k-points, spin-polarised, light settings) on 4 vCPUs, summing to 13 min.", "r²SCAN single point, 7 runs (spin-polarised): from 15 s (20 atoms, 96 k-points, light settings) to 42 s (20 atoms, 256 k-points) on 16 vCPUs, summing to 3.5 min.", "r²SCAN relaxation (10 atoms, 216 k-points, 5 steps): 21 s on 4 vCPUs (Intel Xeon).", "r²SCAN single point with band energies (20 atoms, 256 k-points, bands at 138 k-points, spin-polarised): 1.7 min on 16 vCPUs (Intel Xeon).", "Together these used 2.3 vCPU-hours."]}}